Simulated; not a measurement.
{"formula": "IrPdIn2", "space_group": "Fm-3m", "property": "plasma frequency and Fermi velocity", "method": {"name": "r²SCAN", "program": "The DFT code and BoltzTraP2 26.3.1", "known_error": "In our tests on 28 metals, its plasma frequencies missed the measured ones by 13% in the median and were mostly too high, most of all in the magnets Fe and FeSn, at 1.7 and 2.6 times the measured."}, "notes": ["BoltzTraP2 interpolated the bands from 104 irreducible k-points. The sums over the Fermi surface are at 300 K, without spin–orbit coupling. The plasma frequency is Drude's, unscreened. All electrons are taken to have one mean free path λ, which isn't calculated. Correlations that make electrons heavier are left out."], "values": {"plasma_frequency_eV": 6.82, "rms_fermi_velocity_1e5_m_per_s": 7.95, "resistivity_times_mean_free_path_1e-16_ohm_m2": 9.31}, "structure": {"cell": {"a": 6.496}, "sites": [["Ir", "4a", 0, 0, 0], ["Pd", "4b", 0.5, 0.5, 0.5], ["In", "8c", 0.25, 0.25, 0.25]], "relaxed_in": "r²SCAN", "starting_structure": "a calculated one from the Alexandria database"}, "ground_state": {"method": "r²SCAN", "program": "dft", "energy_above_hull_meV_per_atom": 59, "magnetic_order": "none"}, "notes_on_the_results": {"notes": ["On their own k-mesh, these sums have 0.48 states per eV and atom at the Fermi level."]}, "run_times": {"this_property": ["r²SCAN single point with band energies, 3 runs (4 atoms, 9×9×9 k-mesh): from 7 s (bands at 45 k-points) to 16 s (bands at 320 k-points) on 4 vCPUs (Intel Xeon), summing to 31 s.", "BoltzTraP2, band interpolation and Boltzmann transport, 2 runs (4 atoms, 3 bands): 10 s (45 irreducible k-points) and 10 s (104 irreducible k-points) on 4 vCPUs (AMD EPYC).", "Together these used 3.4 vCPU-minutes."]}}